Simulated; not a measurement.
{"material": "amorphous Lu₂O₃ on SiGe", "family": "amorphous insulators on silicon, germanium and other cubic channels", "design": {"channel": "SiGe", "host": "Lu", "guest": null, "share": 0.2, "nitrogen": 0}, "what": "one periodic stack of amorphous Lu₂O₃ and SiGe(001), with two interfaces", "formula": "Lu46Ge44O85Si44", "method": "A stack is periodic, with two abrupt interfaces on SiGe(001), and has no native oxide, interlayer, hydrogen or fixed charge. The insulator has just enough extra anions to take the electrons of the faces' cut bonds. The channel is an unstrained, ordered cell of eight atoms, and not a random alloy. The insulator was melted and quenched between the faces by the learned potential PET-MAD, with every mass set to 25 u, under restraints that keep the channel whole, its back bonds free of anions, the anions apart and the film unpolarised. Then r²SCAN relaxed it for up to about eight steps at one k-point, with the channel's inner planes held, and lined up the two sides by the potentials at their atoms. The insulator's edges are medians over 6 cells of the glass alone, which PET-MAD quenched and r²SCAN relaxed. They are from PBE0 with 1/ε∞ of exact exchange, in one snapshot of PET-MAD's zero-point and 300 K vibrations. The channel's edges are HSE06's at r²SCAN's lattice, with the valence edge raised as spin–orbit coupling raises r²SCAN's. The code is our DFT code, but for the channel's lattice and spin–orbit shift and the glass's ε∞, which are VASP's.", "check_against_measurements": {"summary": "This method failed its check, against internal photoemission from one group on 12 channels and photoemission from seven groups on silicon. Between channels, a change in the insulator's conduction edge over the channel's valence edge was 0.68 eV off (root mean square), where 0.5 was allowed and predicting no change gives 0.70. A change of insulator was 0.69 eV off for electrons, against 0.64, and 0.87 for holes, against 0.92. Without silica, both were about twice as far off as predicting no change. Against internal photoemission, the conduction edges of insulators other than silica lay 0.5 eV too low on silicon, on average, and 0.5 eV too high on germanium. Barriers for holes were 0.7 eV too high on average, and Al₂O₃'s and HfO₂'s on silicon 0.9 to 2.3 eV too high. Nine of the alloy channels weren't compared, SiGe among them. The channel's gap, which the barrier for electrons subtracts, is unchecked, as are the density, the permittivity and the bonds.", "properties": {}}, "caveats": ["The potential feels no long-range field, and it sets where the ions near the interface end up, and so the interface's dipole. Melting eight pairs again in r²SCAN moved their mean barriers by up to 0.7 eV, and the standard errors leave that out.", "A stack has a gap if r²SCAN gives it over 0.3 eV at its one k-point. The others are averaged in, and the mean is unsound if they are the majority.", "By our own rule, a cell is partly crystallised if its cations' strongest Bragg peak is over half a perfect crystal's. Glassy ones have 0.15 to 0.4 of it, and some lie between.", "The hybrid's gaps of these glasses can miss those of real films by about 2 eV either way. Silica's is 9.9 eV against a measured 8.9 (Afanas'ev and Stesmans, 2000)."], "this_stack": {"electron_barrier_ev": 2.217, "hole_barrier_ev": 2.396, "r2scan_gap_at_one_k_point_ev": 0.755}, "mean_of_all_stacks": {"electron_barrier_ev": 2.129, "hole_barrier_ev": 2.485, "percent_with_a_gap": 90.0}, "partly_crystallised": false, "strongest_bragg_peak_of_the_cations": 0.241, "mean_atom_of_the_channel_faces": {"bonds_to_insulator_anions": 2.062, "bonds_to_insulator_cations": 0.0, "bonds_along_the_face": 0.0, "share_with_under_four_bonds": 0.125}, "largest_force_left_ev_angstrom": 0.865, "quench_ps": 13.8, "structure_from_learned_potential": {"lattice_angstrom": [[11.106, 0.0, 0.0], [0.0, 11.106, 0.0], [0.0, 0.0, 30.794]], "sites_fractional": [["Si", 0.9972, 0.9855, 0.4518], ["Ge", 0.2744, 0.2921, 0.4484], ["Si", 0.9774, 0.48, 0.4468], ["Ge", 0.2778, 0.7559, 0.447], ["Si", 0.4732, 0.9815, 0.4582], ["Ge", 0.7877, 0.2572, 0.451], ["Si", 0.4974, 0.494, 0.4533], ["Ge", 0.7538, 0.7675, 0.4608], ["Si", 0.1219, 0.3828, 0.4022], ["Ge", 0.38, 0.1259, 0.41], ["Si", 0.1268, 0.8713, 0.4067], ["Ge", 0.3971, 0.6233, 0.4021], ["Si", 0.6291, 0.3722, 0.4105], ["Ge", 0.8928, 0.1196, 0.4031], ["Si", 0.6249, 0.8853, 0.4104], ["Ge", 0.8678, 0.6327, 0.4077], ["Si", 0.0086, 0.2508, 0.359], ["Ge", 0.2481, 0.0043, 0.3626], ["Si", 0.0025, 0.7474, 0.3619], ["Ge", 0.2515, 0.5079, 0.3598], ["Si", 0.5062, 0.2491, 0.3634], ["Ge", 0.7472, 0.004, 0.3617], ["Si", 0.5129, 0.7588, 0.3609], ["Ge", 0.7454, 0.501, 0.3623], ["Si", 0.1223, 0.125, 0.3156], ["Ge", 0.3778, 0.375, 0.3156], ["Si", 0.1223, 0.625, 0.3156], ["Ge", 0.3778, 0.875, 0.3156], ["Si", 0.6223, 0.125, 0.3156], ["Ge", 0.8778, 0.375, 0.3156], ["Si", 0.6223, 0.625, 0.3156], ["Ge", 0.8778, 0.875, 0.3156], ["Si", 0.0027, 0.0, 0.2705], ["Ge", 0.2472, 0.25, 0.2705], ["Si", 0.0027, 0.5, 0.2705], ["Ge", 0.2472, 0.75, 0.2705], ["Si", 0.5027, 0.0, 0.2705], ["Ge", 0.7472, 0.25, 0.2705], ["Si", 0.5027, 0.5, 0.2705], ["Ge", 0.7472, 0.75, 0.2705], ["Si", 0.1223, 0.375, 0.2254], ["Ge", 0.3778, 0.125, 0.2254], ["Si", 0.1223, 0.875, 0.2254], ["Ge", 0.3778, 0.625, 0.2254], ["Si", 0.6223, 0.375, 0.2254], ["Ge", 0.8778, 0.125, 0.2254], ["Si", 0.6223, 0.875, 0.2254], ["Ge", 0.8778, 0.625, 0.2254], ["Si", 0.0027, 0.25, 0.1803], ["Ge", 0.2472, 0.0, 0.1803], ["Si", 0.0027, 0.75, 0.1803], ["Ge", 0.2472, 0.5, 0.1803], ["Si", 0.5027, 0.25, 0.1803], ["Ge", 0.7472, 0.0, 0.1803], ["Si", 0.5027, 0.75, 0.1803], ["Ge", 0.7472, 0.5, 0.1803], ["Si", 0.1223, 0.125, 0.1352], ["Ge", 0.3778, 0.375, 0.1352], ["Si", 0.1223, 0.625, 0.1352], ["Ge", 0.3778, 0.875, 0.1352], ["Si", 0.6223, 0.125, 0.1352], ["Ge", 0.8778, 0.375, 0.1352], ["Si", 0.6223, 0.625, 0.1352], ["Ge", 0.8778, 0.875, 0.1352], ["Si", 0.0052, 0.9945, 0.089], ["Ge", 0.2431, 0.2527, 0.0915], ["Si", 0.0005, 0.5009, 0.0878], ["Ge", 0.2435, 0.7513, 0.0869], ["Si", 0.5052, 0.9995, 0.0886], ["Ge", 0.7471, 0.2465, 0.0886], ["Si", 0.4945, 0.5091, 0.0914], ["Ge", 0.7535, 0.7425, 0.0905], ["Si", 0.124, 0.3736, 0.0436], ["Ge", 0.3747, 0.1322, 0.0473], ["Si", 0.1093, 0.8645, 0.0386], ["Ge", 0.3731, 0.6267, 0.0413], ["Si", 0.6112, 0.3802, 0.05], ["Ge", 0.8809, 0.116, 0.044], ["Si", 0.6278, 0.8642, 0.0458], ["Ge", 0.8884, 0.6371, 0.04], ["Si", 0.0155, 0.2289, 0.9997], ["Ge", 0.2291, 0.024, 0.0022], ["Si", 0.9945, 0.7764, 0.9725], ["Ge", 0.2519, 0.495, 0.9934], ["Si", 0.4734, 0.2826, 0.0037], ["Ge", 0.774, 0.9643, 0.9981], ["Si", 0.5225, 0.7347, 0.9974], ["Ge", 0.7206, 0.5173, 0.0042], ["O", 0.4779, 0.1814, 0.5871], ["Lu", 0.0371, 0.6331, 0.7115], ["Lu", 0.6522, 0.8542, 0.6047], ["O", 0.2109, 0.0433, 0.5859], ["Lu", 0.4962, 0.7575, 0.7643], ["Lu", 0.5006, 0.0232, 0.9453], ["O", 0.028, 0.2353, 0.6761], ["O", 0.1464, 0.6432, 0.8385], ["O", 0.2878, 0.0825, 0.6937], ["Lu", 0.2109, 0.3015, 0.8647], ["Lu", 0.0121, 0.5043, 0.8251], ["O", 0.5735, 0.5799, 0.8745], ["O", 0.704, 0.0365, 0.9532], ["O", 0.4961, 0.0482, 0.5045], ["O", 0.6387, 0.6466, 0.7918], ["O", 0.8129, 0.1586, 0.8743], ["O", 0.8148, 0.4625, 0.5986], ["O", 0.5389, 0.5744, 0.4938], ["O", 0.4915, 0.8245, 0.9572], ["Lu", 0.7355, 0.662, 0.8521], ["Lu", 0.6993, 0.0062, 0.8545], ["O", 0.147, 0.0821, 0.7649], ["Lu", 0.1453, 0.8449, 0.6078], ["Lu", 0.6648, 0.5513, 0.5558], ["O", 0.3031, 0.0143, 0.951], ["O", 0.2462, 0.851, 0.6684], ["O", 0.3962, 0.3932, 0.8626], ["O", 0.0701, 0.9238, 0.8337], ["Lu", 0.9371, 0.8346, 0.7856], ["O", 0.1066, 0.474, 0.7414], ["Lu", 0.7594, 0.067, 0.7483], ["O", 0.7042, 0.9976, 0.5627], ["O", 0.666, 0.3631, 0.5336], ["O", 0.3257, 0.1638, 0.8311], ["Lu", 0.7718, 0.5702, 0.7476], ["O", 0.5736, 0.503, 0.6182], ["Lu", 0.9549, 0.3319, 0.7313], ["O", 0.283, 0.8308, 0.8795], ["O", 0.8877, 0.3779, 0.4689], ["O", 0.3659, 0.6046, 0.9189], ["Lu", 0.1282, 0.9498, 0.7142], ["O", 0.044, 0.061, 0.4932], ["O", 0.7811, 0.7368, 0.6308], ["Lu", 0.5961, 0.1254, 0.6467], ["Lu", 0.8821, 0.005, 0.5384], ["O", 0.4125, 0.578, 0.7483], ["O", 0.6344, 0.4823, 0.7102], ["Lu", 0.2904, 0.4406, 0.7303], ["O", 0.6038, 0.6185, 0.98], ["O", 0.3887, 0.4003, 0.4632], ["O", 0.1098, 0.7812, 0.752], ["O", 0.7879, 0.1725, 0.5007], ["O", 0.0338, 0.988, 0.6511], ["O", 0.0932, 0.8319, 0.939], ["O", 0.1145, 0.1299, 0.9837], ["Lu", 0.0342, 0.1246, 0.8175], ["Lu", 0.4854, 0.52, 0.8147], ["O", 0.7466, 0.4349, 0.9557], ["Lu", 0.3319, 0.1079, 0.7647], ["O", 0.3646, 0.9049, 0.7605], ["O", 0.7523, 0.9924, 0.6583], ["O", 0.7737, 0.9295, 0.7979], ["O", 0.8727, 0.7246, 0.7271], ["Lu", 0.8529, 0.3195, 0.5554], ["Lu", 0.4985, 0.5805, 0.677], ["O", 0.7714, 0.2378, 0.7002], ["O", 0.8395, 0.6435, 0.5426], ["O", 0.5367, 0.2985, 0.6648], ["Lu", 0.8813, 0.8518, 0.6734], ["Lu", 0.8867, 0.1342, 0.6463], ["O", 0.53, 0.0647, 0.8825], ["O", 0.0277, 0.7275, 0.653], ["O", 0.315, 0.8258, 0.5725], ["Lu", 0.4057, 0.3704, 0.6107], ["O", 0.8616, 0.4343, 0.7814], ["Lu", 0.5018, 0.2281, 0.8431], ["O", 0.3467, 0.5118, 0.5654], ["Lu", 0.717, 0.3953, 0.6531], ["Lu", 0.1766, 0.1511, 0.6453], ["O", 0.0514, 0.5496, 0.4835], ["Lu", 0.9182, 0.6192, 0.6074], ["Lu", 0.2278, 0.7978, 0.8118], ["O", 0.9373, 0.2826, 0.9597], ["O", 0.3414, 0.4724, 0.6674], ["Lu", 0.7711, 0.3088, 0.8273], ["O", 0.2426, 0.6823, 0.4956], ["O", 0.9885, 0.6403, 0.9513], ["O", 0.9284, 0.9662, 0.7302], ["O", 0.6484, 0.8216, 0.8724], ["O", 0.95, 0.1465, 0.5782], ["O", 0.3833, 0.8685, 0.4697], ["O", 0.8893, 0.4917, 0.6918], ["Lu", 0.6207, 0.1764, 0.5424], ["O", 0.7372, 0.2263, 0.6087], ["O", 0.5699, 0.7251, 0.5657], ["Lu", 0.4094, 0.9238, 0.6867], ["O", 0.6257, 0.319, 0.8876], ["O", 0.4057, 0.7066, 0.8218], ["O", 0.1066, 0.4598, 0.8941], ["O", 0.6024, 0.3756, 0.7982], ["O", 0.8559, 0.4688, 0.8695], ["O", 0.5576, 0.0849, 0.7161], ["Lu", 0.3891, 0.0011, 0.5692], ["Lu", 0.1834, 0.6484, 0.9061], ["O", 0.4966, 0.962, 0.6257], ["O", 0.6404, 0.1444, 0.8024], ["Lu", 0.1719, 0.4851, 0.5372], ["O", 0.5226, 0.7651, 0.6953], ["O", 0.2183, 0.2888, 0.5007], ["O", 0.9875, 0.8637, 0.5629], ["O", 0.8991, 0.8848, 0.4729], ["O", 0.869, 0.8539, 0.9716], ["O", 0.5443, 0.2139, 0.965], ["O", 0.1138, 0.1466, 0.8812], ["O", 0.3867, 0.3839, 0.9793], ["Lu", 0.9946, 0.7179, 0.5178], ["Lu", 0.4638, 0.749, 0.8874], ["O", 0.2333, 0.2825, 0.601], ["Lu", 0.4998, 0.4567, 0.9177], ["Lu", 0.574, 0.285, 0.7337], ["Lu", 0.1638, 0.9707, 0.8983], ["O", 0.0871, 0.6356, 0.5698], ["O", 0.0343, 0.3648, 0.5524], ["Lu", 0.9419, 0.4618, 0.9296], ["Lu", 0.3978, 0.6804, 0.5416], ["Lu", 0.7388, 0.2317, 0.9327], ["O", 0.3894, 0.293, 0.7529], ["Lu", 0.1256, 0.1938, 0.5487], ["O", 0.8925, 0.6651, 0.8131], ["O", 0.0868, 0.3202, 0.8149], ["O", 0.8814, 0.1917, 0.7807]]}, "structure_after_r2scan": {"lattice_angstrom": [[11.106, 0.0, 0.0], [0.0, 11.106, 0.0], [0.0, 0.0, 30.794]], "sites_fractional": [["Si", 0.9936, 0.9782, 0.4511], ["Ge", 0.2762, 0.2839, 0.4497], ["Si", 0.9885, 0.4658, 0.4489], ["Ge", 0.2771, 0.7659, 0.4425], ["Si", 0.4728, 0.9834, 0.4583], ["Ge", 0.7843, 0.2559, 0.4512], ["Si", 0.4911, 0.4915, 0.4531], ["Ge", 0.7785, 0.7422, 0.468], ["Si", 0.1252, 0.3702, 0.4032], ["Ge", 0.3836, 0.1257, 0.4085], ["Si", 0.1259, 0.8757, 0.4042], ["Ge", 0.3925, 0.6204, 0.4023], ["Si", 0.628, 0.3712, 0.4116], ["Ge", 0.89, 0.1178, 0.4046], ["Si", 0.6245, 0.8795, 0.4154], ["Ge", 0.8816, 0.62, 0.4097], ["Si", 0.0064, 0.2467, 0.359], ["Ge", 0.2504, 0.0061, 0.3611], ["Si", 0.0015, 0.7464, 0.3618], ["Ge", 0.2478, 0.5031, 0.36], ["Si", 0.5082, 0.2508, 0.3627], ["Ge", 0.7466, 0.9977, 0.3635], ["Si", 0.5125, 0.7556, 0.3621], ["Ge", 0.7468, 0.4994, 0.3633], ["Si", 0.1223, 0.125, 0.3156], ["Ge", 0.3778, 0.375, 0.3156], ["Si", 0.1223, 0.625, 0.3156], ["Ge", 0.3778, 0.875, 0.3156], ["Si", 0.6223, 0.125, 0.3156], ["Ge", 0.8778, 0.375, 0.3156], ["Si", 0.6223, 0.625, 0.3156], ["Ge", 0.8778, 0.875, 0.3156], ["Si", 0.0027, 0.0, 0.2705], ["Ge", 0.2472, 0.25, 0.2705], ["Si", 0.0027, 0.5, 0.2705], ["Ge", 0.2472, 0.75, 0.2705], ["Si", 0.5027, 0.0, 0.2705], ["Ge", 0.7472, 0.25, 0.2705], ["Si", 0.5027, 0.5, 0.2705], ["Ge", 0.7472, 0.75, 0.2705], ["Si", 0.1223, 0.375, 0.2254], ["Ge", 0.3778, 0.125, 0.2254], ["Si", 0.1223, 0.875, 0.2254], ["Ge", 0.3778, 0.625, 0.2254], ["Si", 0.6223, 0.375, 0.2254], ["Ge", 0.8778, 0.125, 0.2254], ["Si", 0.6223, 0.875, 0.2254], ["Ge", 0.8778, 0.625, 0.2254], ["Si", 0.0027, 0.25, 0.1803], ["Ge", 0.2472, 0.0, 0.1803], ["Si", 0.0027, 0.75, 0.1803], ["Ge", 0.2472, 0.5, 0.1803], ["Si", 0.5027, 0.25, 0.1803], ["Ge", 0.7472, 0.0, 0.1803], ["Si", 0.5027, 0.75, 0.1803], ["Ge", 0.7472, 0.5, 0.1803], ["Si", 0.1223, 0.125, 0.1352], ["Ge", 0.3778, 0.375, 0.1352], ["Si", 0.1223, 0.625, 0.1352], ["Ge", 0.3778, 0.875, 0.1352], ["Si", 0.6223, 0.125, 0.1352], ["Ge", 0.8778, 0.375, 0.1352], ["Si", 0.6223, 0.625, 0.1352], ["Ge", 0.8778, 0.875, 0.1352], ["Si", 0.005, 0.9963, 0.0895], ["Ge", 0.2401, 0.2595, 0.0894], ["Si", 0.0025, 0.5042, 0.0861], ["Ge", 0.2407, 0.7554, 0.0881], ["Si", 0.5027, 0.0023, 0.0896], ["Ge", 0.7486, 0.2463, 0.0901], ["Si", 0.4961, 0.5077, 0.0924], ["Ge", 0.7533, 0.7431, 0.0902], ["Si", 0.1262, 0.3852, 0.037], ["Ge", 0.3756, 0.1345, 0.0471], ["Si", 0.1119, 0.8699, 0.0385], ["Ge", 0.3854, 0.642, 0.0452], ["Si", 0.617, 0.3803, 0.0515], ["Ge", 0.8834, 0.1227, 0.0444], ["Si", 0.6294, 0.8722, 0.0476], ["Ge", 0.8872, 0.6363, 0.0384], ["Si", 0.015, 0.2328, 0.9979], ["Ge", 0.2282, 0.0285, 0.0023], ["Si", 0.9897, 0.7751, 0.9777], ["Ge", 0.2955, 0.5097, 0.991], ["Si", 0.4849, 0.2797, 0.0059], ["Ge", 0.7754, 0.9671, 0.0006], ["Si", 0.5292, 0.7444, 0.9993], ["Ge", 0.7176, 0.518, 0.0047], ["O", 0.4717, 0.1849, 0.5882], ["Lu", 0.0233, 0.6322, 0.7092], ["Lu", 0.6318, 0.8587, 0.6042], ["O", 0.2021, 0.0512, 0.5893], ["Lu", 0.4912, 0.7602, 0.7675], ["Lu", 0.4992, 0.0251, 0.9469], ["O", 0.0211, 0.2406, 0.6755], ["O", 0.1315, 0.6474, 0.8382], ["O", 0.2757, 0.0899, 0.6944], ["Lu", 0.2036, 0.3025, 0.8672], ["Lu", 0.0038, 0.5039, 0.8247], ["O", 0.5547, 0.5813, 0.8797], ["O", 0.7026, 0.0327, 0.9547], ["O", 0.4886, 0.0504, 0.5049], ["O", 0.6257, 0.6379, 0.7949], ["O", 0.8162, 0.1457, 0.8728], ["O", 0.8087, 0.4887, 0.5914], ["O", 0.5297, 0.5771, 0.4929], ["O", 0.4866, 0.8239, 0.9577], ["Lu", 0.726, 0.6539, 0.8535], ["Lu", 0.6914, 0.0019, 0.8524], ["O", 0.136, 0.0861, 0.7669], ["Lu", 0.1393, 0.8569, 0.6123], ["Lu", 0.6414, 0.5483, 0.5558], ["O", 0.3012, 0.0136, 0.9509], ["O", 0.237, 0.855, 0.6713], ["O", 0.3969, 0.3885, 0.868], ["O", 0.0619, 0.9233, 0.835], ["Lu", 0.9252, 0.8339, 0.7856], ["O", 0.0924, 0.4786, 0.7439], ["Lu", 0.7481, 0.068, 0.7469], ["O", 0.694, 0.9985, 0.5633], ["O", 0.6502, 0.3635, 0.5337], ["O", 0.3172, 0.1662, 0.8322], ["Lu", 0.7645, 0.571, 0.7501], ["O", 0.5689, 0.5116, 0.6201], ["Lu", 0.9424, 0.3299, 0.732], ["O", 0.2715, 0.8212, 0.8825], ["O", 0.8836, 0.3768, 0.4698], ["O", 0.3209, 0.5824, 0.9394], ["Lu", 0.1152, 0.9573, 0.7158], ["O", 0.0373, 0.0486, 0.4945], ["O", 0.7706, 0.7533, 0.6268], ["Lu", 0.5905, 0.1328, 0.6478], ["Lu", 0.8731, 0.9874, 0.5397], ["O", 0.4022, 0.5795, 0.7503], ["O", 0.6266, 0.4867, 0.7116], ["Lu", 0.2776, 0.4452, 0.7311], ["O", 0.6054, 0.6265, 0.982], ["O", 0.3823, 0.3997, 0.4643], ["O", 0.0982, 0.7833, 0.7519], ["O", 0.7807, 0.1726, 0.5015], ["O", 0.0229, 0.9882, 0.6517], ["O", 0.0792, 0.8353, 0.9404], ["O", 0.1129, 0.1326, 0.9824], ["Lu", 0.0221, 0.1255, 0.8202], ["Lu", 0.4719, 0.5164, 0.8163], ["O", 0.7307, 0.4334, 0.9546], ["Lu", 0.3201, 0.1138, 0.7658], ["O", 0.3575, 0.9094, 0.7632], ["O", 0.7433, 0.0015, 0.6615], ["O", 0.7532, 0.9213, 0.7949], ["O", 0.8615, 0.7256, 0.7263], ["Lu", 0.8404, 0.3208, 0.5552], ["Lu", 0.4897, 0.5847, 0.6799], ["O", 0.7645, 0.2433, 0.7009], ["O", 0.8204, 0.6702, 0.5185], ["O", 0.5336, 0.3075, 0.6647], ["Lu", 0.8697, 0.8567, 0.6739], ["Lu", 0.8804, 0.1369, 0.6461], ["O", 0.5252, 0.061, 0.8837], ["O", 0.014, 0.7276, 0.6498], ["O", 0.303, 0.8322, 0.5728], ["Lu", 0.4092, 0.3754, 0.6118], ["O", 0.8517, 0.4312, 0.7833], ["Lu", 0.4943, 0.2234, 0.8438], ["O", 0.3548, 0.5149, 0.5641], ["Lu", 0.72, 0.4095, 0.6533], ["Lu", 0.1744, 0.1709, 0.6453], ["O", 0.0662, 0.5272, 0.4868], ["Lu", 0.9102, 0.6558, 0.5966], ["Lu", 0.217, 0.8003, 0.8114], ["O", 0.9304, 0.281, 0.9581], ["O", 0.3343, 0.4739, 0.6683], ["Lu", 0.7629, 0.3034, 0.8267], ["O", 0.2277, 0.71, 0.493], ["O", 0.9914, 0.6398, 0.9525], ["O", 0.918, 0.9675, 0.7312], ["O", 0.6356, 0.8178, 0.8724], ["O", 0.9371, 0.1301, 0.5777], ["O", 0.3812, 0.872, 0.4685], ["O", 0.8765, 0.4898, 0.694], ["Lu", 0.611, 0.1757, 0.5415], ["O", 0.7369, 0.2392, 0.6099], ["O", 0.5574, 0.7304, 0.5633], ["Lu", 0.4009, 0.9301, 0.6897], ["O", 0.6335, 0.3066, 0.8868], ["O", 0.3964, 0.706, 0.8243], ["O", 0.0949, 0.464, 0.8951], ["O", 0.5925, 0.3743, 0.8005], ["O", 0.8434, 0.4778, 0.8709], ["O", 0.5451, 0.0936, 0.7165], ["Lu", 0.3792, 0.0083, 0.5708], ["Lu", 0.1579, 0.6592, 0.9059], ["O", 0.4836, 0.9687, 0.6277], ["O", 0.6341, 0.142, 0.8035], ["Lu", 0.1742, 0.4512, 0.5479], ["O", 0.513, 0.7693, 0.6984], ["O", 0.2274, 0.2639, 0.5029], ["O", 0.9781, 0.8369, 0.5635], ["O", 0.9049, 0.872, 0.4736], ["O", 0.8634, 0.8531, 0.9744], ["O", 0.5513, 0.2149, 0.9651], ["O", 0.1084, 0.1478, 0.8836], ["O", 0.4062, 0.386, 0.98], ["Lu", 0.0419, 0.7113, 0.5117], ["Lu", 0.4596, 0.7514, 0.8888], ["O", 0.2263, 0.3044, 0.5984], ["Lu", 0.5266, 0.4339, 0.9197], ["Lu", 0.5643, 0.293, 0.7338], ["Lu", 0.1569, 0.9703, 0.9], ["O", 0.0853, 0.6162, 0.5673], ["O", 0.0227, 0.3409, 0.5487], ["Lu", 0.9304, 0.465, 0.9303], ["Lu", 0.3848, 0.6878, 0.5394], ["Lu", 0.7479, 0.2165, 0.9321], ["O", 0.3792, 0.3012, 0.7549], ["Lu", 0.1083, 0.1735, 0.5449], ["O", 0.877, 0.6637, 0.8118], ["O", 0.0777, 0.3198, 0.8176], ["O", 0.8721, 0.1892, 0.7809]]}, "definitions": "The barrier for holes is the channel's valence edge less the insulator's, and that for electrons is the insulator's conduction edge less the channel's. By our own rule, the glass's valence edge passes over one filled level for every 20 anions, which in oxides usually puts it 0.2 to 0.7 eV under the highest, and with nitrogen can put it further. Its conduction edge passes over up to as many empty levels that are spread over fewer than ten atoms.", "run_times": ["r²SCAN and HSE06 on the channel's crystal in our DFT code (8 atoms): 40 s on 16 vCPUs (AMD EPYC).", "melt, quench and vibrations of the glass with PET-MAD, 6 runs (100 atoms): 776 to 1,995 s each on 4 vCPUs (AMD EPYC, Intel Xeon).", "r²SCAN relaxation of the glass in our DFT code, 6 runs (100 atoms): 135 to 831 s each on 16 vCPUs (AMD EPYC).", "levels of the glass in our DFT code, once with HSE06 and twice with dielectric-dependent PBE0, 6 runs (100 atoms): 531 to 915 s each on 16 vCPUs (AMD EPYC, Intel Xeon).", "melt and quench of the insulator on the channel with PET-MAD, 10 runs (219 atoms): 887 to 3,743 s each on 16 vCPUs (AMD EPYC, Intel Xeon).", "r²SCAN relaxation of the stack in our DFT code, 10 runs (219 atoms): 185 to 736 s each on 16 vCPUs (AMD EPYC, Intel Xeon)."]}